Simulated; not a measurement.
{"formula": "Zr4ON3", "space_group": "Cmmm", "property": "shifts of the vibrations at Γ with pressure", "method": {"name": "harmonic modes at Γ, from force constants by perturbation theory in r²SCAN, in cells with 2% less and more volume, with the shape and atoms relaxed", "program": "The DFT code, with our own scripts for the modes and their slopes", "known_error": "In our only test on a metal, Sb, the slope was nearly twice the measured one, while in 14 insulators without moments, half of 62 measured slopes, all under 10 cm⁻¹ per GPa, were met within 0.4."}, "notes": ["A Grüneisen parameter is −d ln ν/d ln V, and a slope is that times the frequency over the bulk modulus, both at zero pressure and 0 K.", "In our tests, two codes' Grüneisen parameters differed by up to 0.15 for lines above 170 cm⁻¹, and mostly by up to 0.4 for those from 90 to 150, and none under 90 was compared. For a line near 90 cm⁻¹ that pressure softens fast, they were −5.9 and −4.4.", "In our tests on 20 non-magnetic metals in r²SCAN, 1.5 times the k-points along each axis changed the highest line's Grüneisen parameter by 3% or less in 18, and by 10 and 14% in the other two.", "The k-points can move a metal's low modes far: in our tests a denser mesh raised one by half in one metal, and made a large imaginary one real in another."], "caution": "Some of these results are doubtful; see the notes after them.", "values": {"highest_mode_slope_cm-1_per_GPa": 2.7, "highest_mode_gruneisen_parameter": 1.05, "least_gruneisen_parameter_of_modes_from_50_cm-1": -0.4, "modes": [{"frequency_cm-1": 151, "symmetry": "B3g", "allowed_in": "Raman", "gruneisen_parameter": 2.7, "slope_cm-1_per_GPa": 1.7, "kinetic_energy_and_motion": "Zr 100%"}, {"frequency_cm-1": 161, "symmetry": "B1g", "allowed_in": "Raman", "gruneisen_parameter": 2.1, "slope_cm-1_per_GPa": 1.4, "kinetic_energy_and_motion": "Zr 100%"}, {"frequency_cm-1": 168, "symmetry": "B2g", "allowed_in": "Raman", "gruneisen_parameter": 1.9, "slope_cm-1_per_GPa": 1.4, "kinetic_energy_and_motion": "Zr 100%"}, {"frequency_cm-1": 172, "symmetry": "B2u", "allowed_in": "infrared", "gruneisen_parameter": 0.33, "slope_cm-1_per_GPa": 0.2, "kinetic_energy_and_motion": "Zr 88%"}, {"frequency_cm-1": 175, "symmetry": "Ag", "allowed_in": "Raman", "gruneisen_parameter": 1.42, "slope_cm-1_per_GPa": 1.0, "kinetic_energy_and_motion": "Zr 100%"}, {"frequency_cm-1": 181, "symmetry": "B1u", "allowed_in": "infrared", "gruneisen_parameter": 1.07, "slope_cm-1_per_GPa": 0.8, "kinetic_energy_and_motion": "Zr 94%"}, {"frequency_cm-1": 183, "symmetry": "B3u", "allowed_in": "infrared", "gruneisen_parameter": 0.82, "slope_cm-1_per_GPa": 0.6, "kinetic_energy_and_motion": "Zr 94%"}, {"frequency_cm-1": 190, "symmetry": "B1g", "allowed_in": "Raman", "gruneisen_parameter": 1.63, "slope_cm-1_per_GPa": 1.3, "kinetic_energy_and_motion": "Zr 100%"}, {"frequency_cm-1": 235, "symmetry": "Ag", "allowed_in": "Raman", "gruneisen_parameter": -0.4, "slope_cm-1_per_GPa": -0.4, "kinetic_energy_and_motion": "Zr 100%"}, {"frequency_cm-1": 340, "symmetry": "B1u", "allowed_in": "infrared", "gruneisen_parameter": 2.98, "slope_cm-1_per_GPa": 4.3, "kinetic_energy_and_motion": "O 96%; stretches Zr–O"}, {"frequency_cm-1": 348, "symmetry": "B2u", "allowed_in": "infrared", "gruneisen_parameter": 2.76, "slope_cm-1_per_GPa": 4.0, "kinetic_energy_and_motion": "O 93%; stretches Zr–O"}, {"frequency_cm-1": 359, "symmetry": "B3u", "allowed_in": "infrared", "gruneisen_parameter": 2.66, "slope_cm-1_per_GPa": 4.0, "kinetic_energy_and_motion": "O 91%; stretches Zr–O"}, {"frequency_cm-1": 420, "symmetry": "B2u", "allowed_in": "infrared", "gruneisen_parameter": 2.22, "slope_cm-1_per_GPa": 3.9, "kinetic_energy_and_motion": "N 88%; stretches Zr–N"}, {"frequency_cm-1": 423, "symmetry": "B3u", "allowed_in": "infrared", "gruneisen_parameter": 2.32, "slope_cm-1_per_GPa": 4.1, "kinetic_energy_and_motion": "N 91%; stretches Zr–N"}, {"frequency_cm-1": 467, "symmetry": "B2u", "allowed_in": "infrared", "gruneisen_parameter": 1.8, "slope_cm-1_per_GPa": 3.5, "kinetic_energy_and_motion": "N 94%; stretches Zr–N"}, {"frequency_cm-1": 473, "symmetry": "B1u", "allowed_in": "infrared", "gruneisen_parameter": 2.07, "slope_cm-1_per_GPa": 4.1, "kinetic_energy_and_motion": "N 91%; stretches Zr–N"}, {"frequency_cm-1": 480, "symmetry": "B3u", "allowed_in": "infrared", "gruneisen_parameter": 1.79, "slope_cm-1_per_GPa": 3.6, "kinetic_energy_and_motion": "N 94%; stretches Zr–N"}, {"frequency_cm-1": 484, "symmetry": "Au", "allowed_in": "neither Raman nor infrared", "gruneisen_parameter": 1.77, "slope_cm-1_per_GPa": 3.6, "kinetic_energy_and_motion": "N 100%; stretches Zr–N"}, {"frequency_cm-1": 537, "symmetry": "B3u", "allowed_in": "infrared", "gruneisen_parameter": 1.45, "slope_cm-1_per_GPa": 3.3, "kinetic_energy_and_motion": "N 93%; stretches Zr–N"}, {"frequency_cm-1": 572, "symmetry": "B2u", "allowed_in": "infrared", "gruneisen_parameter": 1.12, "slope_cm-1_per_GPa": 2.7, "kinetic_energy_and_motion": "N 93%; stretches Zr–N"}, {"frequency_cm-1": 611, "symmetry": "B1u", "allowed_in": "infrared", "gruneisen_parameter": 1.05, "slope_cm-1_per_GPa": 2.7, "kinetic_energy_and_motion": "N 94%; stretches Zr–N"}], "bulk_modulus_GPa": 238, "percent_change_of_axes_for_1_percent_of_volume": {"a": 0.33, "b": 0.34, "c": 0.33}}, "structure": {"cell": {"a": 6.481, "b": 9.189, "c": 3.252}, "sites": [["Zr", "4g", 0.2345, 0, 0], ["Zr", "4j", 0, 0.2413, 0.5], ["O", "2c", 0.5, 0, 0.5], ["N", "2d", 0, 0, 0.5], ["N", "4e", 0.25, 0.25, 0]], "relaxed_in": "r²SCAN", "starting_structure": "a calculated one from the Alexandria database"}, "ground_state": {"method": "r²SCAN", "program": "dft", "energy_above_hull_meV_per_atom": 78, "magnetic_order": "none"}, "notes_on_the_results": {"notes": ["If it's really a metal, free electrons largely hide the infrared lines.", "A separate calculation of its harmonic spectrum, by frozen waves, found no imaginary mode at its own wavevectors."]}, "run_times": {"this_property": ["r²SCAN relaxation in a fixed cell, 8 runs (8 atoms, 960 k-points): from 5 s (1 step) to 20 s (3 steps) on 16 vCPUs, summing to 95 s.", "r²SCAN DFPT Γ-point phonons with their ground state, 3 runs (8 atoms, 960 k-points): 3.5 to 11 min each on 16 vCPUs, summing to 18 min.", "Together these used 5.2 vCPU-hours."]}}